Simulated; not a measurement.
{"formula": "C15H17NO5S2", "space_group": "P2_1", "property": "relaxed structure and formation energy", "method": {"name": "r²SCAN+rVV10", "program": "dft", "known_error": "On molecular and organic crystals with hydrogen in our tests, none with a Hubbard U, it put 14 formation energies 0.1 eV per atom below their measured enthalpies, and made volumes 5% too small, on average. Its competing phases and elements may have used any of our builds. Put on one zero, their energies agreed within 0.13 meV per atom in nine of ten, but about one magnetic run in fifty ended in another state."}, "notes": ["The hull is built from a list of measured and predicted phases of these elements, in the same method. Most of those were relaxed by a learned potential and then loosely by DFT, which in a few left the potential's cell as it was.", "The formation energy leaves out zero-point energy, which matters with so much hydrogen, and in our tests those of compounds rich in N–H bonds lay 0.06 to 0.19 eV per atom below their measured enthalpies.", "The cohesive energy is relative to free atoms, and not to free molecules.", "An organic compound can lie far above the hull and still keep, since its bonds change only over high barriers.", "The groups are judged by their atoms' distances, and leave out bonds to metals.", "A label such as C1 counts that element's sites, in the structure's order.", "The formation energy is relative to graphite, H₂ molecules, O₂ molecules, N₂ molecules and orthorhombic S₈.", "Our list of phases has no other structure of this formula, so none was compared.", "In a crystal of molecules, the gap in r²SCAN+rVV10 was typically 35 to 45% narrower than by G₀W₀ in our tests."], "values": {"formation_energy_eV_per_atom": -0.271, "energy_above_hull_meV_per_atom": 208, "cohesive_energy_eV_per_atom": 4.79, "band_gap_eV": 2.32, "gap_is_direct": false, "least_direct_gap_eV": 2.35, "density_g_per_cm3": 1.54, "volume_Å3_per_atom": 9.6, "magnetic_order": "none", "covalent_groups_of_non_metals_per_formula_unit": {"C15H17NO5S2": 1}, "dimensions_of_bonding": 0, "is_polar": true, "nearest_neighbours_Å": {"H–O": 0.98, "H–N": 1.02, "C–H": 1.08, "C–O": 1.22, "C–C": 1.36, "O–S": 1.5, "C–S": 1.8}, "neighbours": {"C1": "3 H at 1.09 Å and 1 S at 1.81 Å", "C2, C3, C4, C7 and C8": "1 H at 1.08 to 1.09 Å and 2 C at 1.36 to 1.42 Å (C–C–C 119 to 122°)", "C5": "2 H at 1.09 Å (111° apart) and 2 S at 1.80 and 1.82 Å (S–C–S 111°)", "C6": "3 C (1 at 1.40, 1 at 1.41 and 1 at 1.42 Å)", "C9": "1 O at 1.36 Å and 2 C at 1.39 and 1.40 Å", "C10": "2 H at 1.09 and 1.10 Å (109° apart), 1 O at 1.42 Å and 1 C at 1.53 Å (O–C–C 113°)", "C11": "3 C (1 at 1.36, 1 at 1.45 and 1 at 1.49 Å)", "C12": "1 O at 1.24 Å, 1 N at 1.34 Å and 1 C at 1.49 Å", "C13": "2 O at 1.22 and 1.38 Å and 1 C at 1.45 Å", "C14": "1 H at 1.09 Å, 1 N at 1.46 Å and 2 C at 1.52 and 1.53 Å", "C15": "2 H at 1.09 Å (110° apart), 1 C at 1.52 Å and 1 S at 1.81 Å (C–C–S 110°)", "H1, H2, H3, H4, H5, H6, H7, H8, H9, H10, H11, H13, H14, H15 and H16": "1 C at 1.08 to 1.10 Å", "H12": "1 O at 0.98 Å, facing 1 O at 1.78 Å (O–H···O 166°)", "H17": "1 N at 1.02 Å, facing 1 O at 1.87 Å (N–H···O 137°)", "O1 and O5": "1 C at 1.22 to 1.24 Å", "O2": "1 S at 1.50 Å", "O3": "1 H at 0.98 Å and 1 C at 1.42 Å", "O4": "2 C at 1.36 and 1.38 Å (123° apart)", "N": "1 H at 1.02 Å and 2 C at 1.34 and 1.46 Å (C–N–C 122°)", "S1": "2 C at 1.80 and 1.81 Å (99° apart)", "S2": "1 O at 1.50 Å and 2 C at 1.81 and 1.82 Å"}, "lowest_mixture_of_other_formulas": [{"formula": "H2O", "space_group": "R-3", "share_of_atoms": 0.375, "formation_energy_eV_per_atom": -1.067, "structure_is_from": "the Materials Project"}, {"formula": "C", "share_of_atoms": 0.356}, {"formula": "(NH4)2S5", "space_group": "P2_1/c", "share_of_atoms": 0.141, "formation_energy_eV_per_atom": -0.3, "structure_is_from": "the Materials Project"}, {"formula": "CH4", "space_group": "I-43m", "share_of_atoms": 0.094, "formation_energy_eV_per_atom": -0.258, "structure_is_from": "the Materials Project"}, {"formula": "(NH4)2S", "space_group": "Fm-3m", "share_of_atoms": 0.034, "formation_energy_eV_per_atom": -0.377, "structure_is_from": "OQMD"}], "energy_above_that_mixture_meV_per_atom": 208}, "structure": {"cell": {"a": 10.103, "b": 5.089, "c": 15.186, "beta": 100.41}, "sites": [["C", "2a", 0.0015, 0, 0.4118], ["C", "2a", 0.1085, 0.5182, 0.107], ["C", "2a", 0.1305, 0.4478, 0.0231], ["C", "2a", 0.1714, 0.7418, 0.1492], ["C", "2a", 0.1677, 0.3899, 0.3698], ["C", "2a", 0.2165, 0.5984, 0.9801], ["C", "2a", 0.2432, 0.5409, 0.8937], ["C", "2a", 0.258, 0.8918, 0.1088], ["C", "2a", 0.2801, 0.8184, 0.0247], ["C", "2a", 0.3108, 0.8866, 0.5672], ["C", "2a", 0.3283, 0.6915, 0.855], ["C", "2a", 0.3464, 0.6236, 0.7625], ["C", "2a", 0.3957, 0.9144, 0.9033], ["C", "2a", 0.4316, 0.764, 0.629], ["C", "2a", 0.4383, 0.386, 0.388], ["H", "2a", 0.0069, 0.5869, 0.5237], ["H", "2a", 0.0431, 0.3997, 0.1404], ["H", "2a", 0.0858, 0.3773, 0.6122], ["H", "2a", 0.093, 0.884, 0.4188], ["H", "2a", 0.082, 0.2767, 0.9892], ["H", "2a", 0.154, 0.7995, 0.2148], ["H", "2a", 0.1715, 0.5957, 0.3503], ["H", "2a", 0.1941, 0.3686, 0.4426], ["H", "2a", 0.1942, 0.3753, 0.856], ["H", "2a", 0.2187, 0.8059, 0.5851], ["H", "2a", 0.3088, 0.0629, 0.1412], ["H", "2a", 0.3015, 0.229, 0.6294], ["H", "2a", 0.3151, 0.8332, 0.4981], ["H", "2a", 0.4317, 0.5541, 0.6137], ["H", "2a", 0.4284, 0.3574, 0.4579], ["H", "2a", 0.4308, 0.5952, 0.3712], ["H", "2a", 0.4577, 0.9508, 0.7592], ["O", "2a", 0.292, 0.4239, 0.7255], ["O", "2a", 0.3011, 0.944, 0.3487], ["O", "2a", 0.31, 0.1648, 0.5699], ["O", "2a", 0.3652, 0.9686, 0.9863], ["O", "2a", 0.4757, 0.0621, 0.878], ["N", "2a", 0.4202, 0.7907, 0.7227], ["S", "2a", 0.0043, 0.253, 0.3286], ["S", "2a", 0.2959, 0.2268, 0.3195]], "relaxed_in": "r²SCAN+rVV10", "before_relaxation": {"source": "a measured one from the Crystallography Open Database", "space_group": "P2_1", "cell": {"a": 10.323, "b": 5.216, "c": 15.448, "beta": 98.34}, "sites": [["C", "2a", 0.0037, 0, 0.4039], ["C", "2a", 0.1092, 0.5287, 0.1091], ["C", "2a", 0.1298, 0.4611, 0.0253], ["C", "2a", 0.1738, 0.7397, 0.1499], ["C", "2a", 0.1804, 0.3766, 0.3745], ["C", "2a", 0.2158, 0.6059, 0.9828], ["C", "2a", 0.2427, 0.5528, 0.8957], ["C", "2a", 0.259, 0.8804, 0.1096], ["C", "2a", 0.2795, 0.8127, 0.0259], ["C", "2a", 0.3144, 0.8891, 0.573], ["C", "2a", 0.327, 0.6946, 0.8573], ["C", "2a", 0.3451, 0.6301, 0.7649], ["C", "2a", 0.3952, 0.9088, 0.9046], ["C", "2a", 0.4296, 0.7646, 0.6317], ["C", "2a", 0.4415, 0.3795, 0.3863], ["H", "2a", 0.0042, 0.5633, 0.5387], ["H", "2a", 0.0524, 0.4331, 0.1378], ["H", "2a", 0.0728, 0.402, 0.618], ["H", "2a", 0.0798, 0.893, 0.407], ["H", "2a", 0.0867, 0.3204, 0.9975], ["H", "2a", 0.1586, 0.7858, 0.2057], ["H", "2a", 0.1852, 0.5601, 0.3653], ["H", "2a", 0.197, 0.3451, 0.437], ["H", "2a", 0.2004, 0.4159, 0.8651], ["H", "2a", 0.2333, 0.8273, 0.5902], ["H", "2a", 0.3026, 0.0198, 0.1378], ["H", "2a", 0.303, 0.2003, 0.6228], ["H", "2a", 0.3161, 0.8357, 0.513], ["H", "2a", 0.43, 0.5811, 0.6181], ["H", "2a", 0.4348, 0.3633, 0.448], ["H", "2a", 0.4391, 0.5605, 0.3717], ["H", "2a", 0.444, 0.9193, 0.747], ["O", "2a", 0.2931, 0.4366, 0.7301], ["O", "2a", 0.3099, 0.9448, 0.3517], ["O", "2a", 0.3155, 0.1609, 0.5766], ["O", "2a", 0.3654, 0.9587, 0.987], ["O", "2a", 0.4739, 0.0487, 0.8785], ["N", "2a", 0.4161, 0.7936, 0.7242], ["S", "2a", 0.019, 0.2653, 0.332], ["S", "2a", 0.3047, 0.2191, 0.3227]]}}, "measured": ["Measured at 294 K: a = 10.323 Å, b = 5.216 Å, c = 15.448 Å and β = 98.34° (Acta Crystallographica E, 2006; COD 2208015). The relaxed volume is 6.7% smaller. In the measured cell, the relaxed fractional coordinates put every atom but H within 0.17 Å of its measured place, and every H within 0.32 Å. A measured place of H is often rough, above all where it was found with X-rays, which hardly see H and put it too near the atom that it is bonded to."], "notes_on_the_results": {"notes": ["DFT reaches this structure both by itself and after a learned potential has taken the relaxation's first steps. No distortion of lower symmetry was looked for, except any that an order of spins or orbitals brings, so the crystal may be unstable against one.", "Its volume ends 7% smaller than in the measured structure from which it began. The calculation leaves out thermal and zero-point expansion.", "The strongest bonds, judged by their lengths, form separate C₁₅H₁₇O₅NS₂ groups, and the shortest contact between those is H–O at 1.78 Å. Between atoms other than H it is O–O at 2.74 Å.", "No moments survive from a start with parallel spins.", "The band gap is indirect, from the zone-boundary point k = (0.5, 0, −0.5) to a point near k = (0.5, 0.44, −0.5). The least direct gap lies at a point near k = (0.5, 0.41, 0). Here k is in the reciprocal axes of the conventional cell."]}, "run_times": {"relaxation_and_ground_state": ["The learned potential PET-MAD, first guess at the structure, which DFT may not use (80 atoms): 92 s on 4 vCPUs (AMD EPYC).", "r²SCAN+rVV10 single point, 2 runs (80 atoms, spin-polarised): 20 s (16 k-points) and 36 s (12 k-points) on 16 vCPUs.", "r²SCAN+rVV10 relaxation, 3 runs (80 atoms): from 24 s (48 k-points, 2 steps) to 84 s (12 k-points, 14 steps) on 16 vCPUs, summing to 2.6 min.", "r²SCAN+rVV10 single point with band energies, 3 runs (80 atoms, 16 k-points): from 19 s (bands at 18 k-points) to 78 s (bands at 46 k-points) on 16 vCPUs, summing to 2.4 min.", "Together these used 1.7 vCPU-hours."]}}